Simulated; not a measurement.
{"formula": "MoIr2Ge3", "space_group": "Pmc2_1", "property": "Mössbauer parameters", "of": {"nucleus": "193Ir"}, "method": {"name": "r²SCAN", "program": "dft", "known_error": "These runs use's own PAW data, which differ from the ground state's."}, "notes": ["Spin–orbit coupling is left out, which can move the gradients at and beside Ir. In our tests it moved some heavy elements' by next to nothing, and Bi's in Bi₂Se₃ by over half."], "values": {"sites": {"Ir1": {"isomer_shift_mm_per_s": -0.41, "quadrupole_splitting_mm_per_s": 1.56, "Vzz_1e21_V_per_m2": 9.64, "asymmetry": 0.56, "Vzz_axis": "along a"}, "Ir2": {"isomer_shift_mm_per_s": -0.59, "quadrupole_splitting_mm_per_s": 3.05, "Vzz_1e21_V_per_m2": 18.8, "asymmetry": 0.58, "Vzz_axis": "along a"}}, "mean_isomer_shift_mm_per_s": -0.5}, "structure": {"cell": {"a": 3.61, "b": 9.414, "c": 5.537}, "sites": [["Mo", "2a", 0, 0.1, 0], ["Ir", "2a", 0, 0.2123, 0.4909], ["Ir", "2b", 0.5, 0.4736, 0.4934], ["Ge", "2a", 0, 0.3871, 0.8112], ["Ge", "2b", 0.5, 0.0706, 0.6673], ["Ge", "2b", 0.5, 0.2793, 0.184]], "relaxed_in": "r²SCAN", "starting_structure": "a calculated one from the Alexandria database"}, "ground_state": {"method": "r²SCAN", "program": "dft", "energy_above_hull_meV_per_atom": 99, "magnetic_order": "none"}, "notes_on_the_results": {"notes": ["The parameters are for atoms at rest. Velocities are for the γ ray of 73 keV. The splitting has the sign of eQVzz, for the ground level's tabulated quadrupole moment Q of +751 mb (Stone, IAEA, INDC(NDS)-0833, 2021). A site's number counts its element's sites in the structure's order.", "By Löwdin's projections in the DFT code, Ir1's d orbitals hold 8.07 electrons, and dxy + dx²−y² − (dxz + dyz)/2 − dz² is −0.13, with z along the axis of Vzz; Ir2's d orbitals hold 8.06 electrons, and dxy + dx²−y² − (dxz + dyz)/2 − dz² is −0.07, with z along the axis of Vzz. These counts move charge from anions to cations, so they compare only between sites with like neighbours, and to about 0.03 electron. A positive imbalance makes Vzz more positive, but uneven p orbitals, which aren't counted, often outweigh it.", "The isomer shift is against Ir metal, from the density at the nucleus by a straight line that is fitted to the measured shifts of 7 sites. So few sites make the known error itself unsure, and five of them are complex ions, which we calculated in salts of our own choice."]}, "run_times": {"this_property": ["r²SCAN single point with electric field gradients (12 atoms, 1,040 k-points): 4.2 min on 4 vCPUs (Intel Xeon).", "r²SCAN single point with electric field gradients on a coarser k-mesh as a check (12 atoms, 504 k-points): 74 s on 4 vCPUs (Intel Xeon).", "r²SCAN single point (12 atoms, 504 k-points): 44 s on 16 vCPUs (Intel Xeon).", "Together these used 33 vCPU-minutes."]}}